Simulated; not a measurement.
{"formula": "RbSbClF3", "space_group": "P-1", "property": "electric field gradients and quadrupole couplings", "method": {"name": "r²SCAN", "program": "dft", "known_error": "In our tests on 74 crystals, 83 quadrupole couplings of various elements lay typically 10% from the measured ones, and within 25% four times in five, though small ones can be far off."}, "notes": ["The gradients are for atoms at rest. Vzz is the tensor's principal value of largest size. A coupling is the size of eQVzz/h, for the isotope's tabulated quadrupole moment Q (Stone, IAEA, INDC(NDS)-0833, 2021). A site's number counts its element's sites in the structure's order.", "Spin–orbit coupling is left out, which can move the gradients at and beside Sb. In our tests it moved some heavy elements' by next to nothing, and Bi's in Bi₂Se₃ by over half.", "The remaining notes are on the crystal's structure and ground state.", "The gap of a halide in r²SCAN is typically 25 to 35% too narrow, by our tests."], "structure": {"cell": {"a": 4.481, "b": 7.602, "c": 8.65, "alpha": 110.35, "beta": 99.69, "gamma": 103.28}, "sites": [["Rb", "2i", 0.0094, 0.1887, 0.3376], ["Sb", "2i", 0.3267, 0.6594, 0.2041], ["Cl", "2i", 0.4442, 0.2756, 0.0724], ["F", "2i", 0.2107, 0.2628, 0.7025], ["F", "2i", 0.3189, 0.6249, 0.4205], ["F", "2i", 0.4019, 0.945, 0.3131]], "relaxed_in": "r²SCAN", "starting_structure": "a calculated one from the Open Quantum Materials Database"}, "values": {"sites": {"Rb": {"Vzz_1e21_V_per_m2": -2.14, "asymmetry": 0.07, "isotope": "87Rb", "quadrupole_coupling_size_MHz": 6.91, "highest_NQR_line_MHz": 3.46}, "Sb": {"Vzz_1e21_V_per_m2": -31.8, "asymmetry": 0.25, "isotope": "121Sb", "quadrupole_coupling_size_MHz": 418, "highest_NQR_line_MHz": 124}, "Cl": {"Vzz_1e21_V_per_m2": -4.82, "asymmetry": 0.33, "Vzz_axis": "at 89° to its shortest bond (to Sb)", "isotope": "35Cl", "quadrupole_coupling_size_MHz": 9.52, "highest_NQR_line_MHz": 4.85}, "F1": {"Vzz_1e21_V_per_m2": 12.5, "asymmetry": 0.1}, "F2": {"Vzz_1e21_V_per_m2": 10.7, "asymmetry": 0.09}, "F3": {"Vzz_1e21_V_per_m2": 11.2, "asymmetry": 0.07}}}, "ground_state": {"method": "r²SCAN", "program": "dft", "energy_above_hull_meV_per_atom": 0, "magnetic_order": "none"}, "notes_on_the_results": {"notes": ["By Löwdin's projections, Cl's p orbital along the axis of Vzz holds 1.94 electrons, and the two across it 1.83 each on average. These counts move charge from anions to cations, so they compare only between sites with like neighbours, and to about 0.03 electron. In our tests an imbalance of under 0.2 electron followed the gradient poorly."]}, "run_times": {"this_property": ["r²SCAN single point with electric field gradients (12 atoms, 168 k-points): 9 s on 16 vCPUs (Intel Xeon).", "r²SCAN single point (12 atoms, 168 k-points): 10 s on 16 vCPUs (Intel Xeon).", "Together these used 5.1 vCPU-minutes."]}}